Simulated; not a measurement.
{"formula": "Cu2MnIn", "space_group": "Fm-3m", "property": "surface energy and work function", "of": {"face": "(1 1 1)", "termination": "half a plane of Mn, with Cu at 0.89 Å beneath it as cut"}, "method": {"name": "r²SCAN on a slab", "program": "dft", "known_error": "In our r²SCAN tests on four faces of Fe and Ni, work functions were 0.25 to 1.0 eV too low, and Fe's mean surface energy matched measurement; other magnets' are untested."}, "notes": ["The slab was started in the crystal's magnetic order, and no other was tried at the face.", "The surface stress is rough: in our test on one face of a metal, it went from 0.8 to 1.9 N/m with the mesh and the thickness.", "The moments are sizes, for each element's outermost atoms, however deep those lie. Each is within a sphere whose radius is about 0.4 of its atom's shortest bond, so a change in that bond at the face changes the value by that alone.", "The cut leaves half of one plane on each side, and a face that ends in a whole plane can have very different values.", "The cut breaks 24.3 Cu–Mn (2.67 Å), 18.2 Cu–Cu (3.09 Å), 18.2 Mn–In (3.09 Å) and 12.1 Cu–In (2.67 Å) bonds per nm², for the two new faces together.", "The slab is bare and stoichiometric. A learned potential (PET-OMat) chose its cut and starting positions, from which r²SCAN relaxed it. A reconstruction may have been missed, and no other thickness was tried.", "The remaining notes are on the crystal's structure and ground state.", "r²SCAN can give a metal moments that are too large, or that the real one lacks, and can choose the wrong order."], "structure": {"cell": {"a": 6.171}, "sites": [["Cu", "8c", 0.25, 0.25, 0.25], ["Mn", "4a", 0, 0, 0], ["In", "4b", 0.5, 0.5, 0.5]], "relaxed_in": "r²SCAN", "starting_structure": "a measured one from the Crystallography Open Database", "slab": {"atoms": 24, "thickness_A": 10.7, "surface_cell": {"a": 4.36, "b": 7.56, "gamma": 90.0}}}, "values": {"surface_energy_J_per_m2": 1.49, "work_function_eV": 3.85, "tensile_surface_stress_averaged_over_directions_N_per_m": 0.2, "outer_atoms_move_out_from_slab_middle_A": {"Mn": -0.25}, "moment_within_spheres_of_topmost_atoms_μB": {"Mn": 4.14}, "their_moment_within_spheres_in_the_crystal_μB": {"Mn": 3.98}}, "ground_state": {"method": "r²SCAN", "program": "dft", "energy_above_hull_meV_per_atom": 25, "magnetic_order": "ferromagnetic"}, "notes_on_the_results": {"notes": ["Another cut of this face gives 1.47 J/m², as the mean of its two sides.", "Another cut of this face gives 1.46 J/m²."]}, "run_times": {"this_property": ["The learned potential PET-OMat, first guess at the structure, which DFT may not use (4 atoms): 13 s on 4 vCPUs (AMD EPYC).", "The learned potential PET-OMat, screening and relaxations of candidate slabs, 3 runs (at most 96 atoms): from 38 s (1 face) to 2.8 min (8 faces) on 16 vCPUs (AMD EPYC), summing to 4.1 min.", "r²SCAN relaxation in a fixed cell, 6 runs (spin-polarised, cell with vacuum): from 22 s (12 atoms, 81 k-points, 4 steps) to 88 s (32 atoms, 45 k-points, 5 steps) on 16 vCPUs (AMD EPYC), summing to 5.2 min.", "r²SCAN single point, 8 runs (spin-polarised): from 19 s (12 atoms, 169 k-points, cell with vacuum) to 1.9 min (32 atoms, 91 k-points, cell with vacuum) on 16 vCPUs (AMD EPYC), summing to 8.6 min.", "r²SCAN single point, 3 runs (4 atoms, spin-polarised): from 67 s (3,211 k-points) to 2.1 min (3,510 k-points) on 4 vCPUs (AMD EPYC), summing to 4.6 min.", "Together these used 5.1 vCPU-hours.", "These runs were for 6 cuts of its faces together."]}}